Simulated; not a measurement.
{"formula": "CdIn2Br4", "space_group": "Pbam", "property": "relaxed structure and formation energy", "method": {"name": "r²SCAN+rVV10", "program": "dft"}, "notes": ["A learned potential took the relaxation's first steps, and DFT finished it. No distortion of lower symmetry was looked for, except any that an order of spins or orbitals brings, so the crystal may be unstable against one.", "The hull is built from a list of measured and predicted phases of these elements, in the same method. Most of those were relaxed by a learned potential and then loosely by DFT, which in a few left the potential's cell as it was.", "A label such as Br1 counts that element's sites, in the structure's order.", "The formation energy is relative to hcp Cd, fcc In and solid Br₂.", "Our list of phases has no other structure of this formula, so none was compared.", "The gap of a halide in r²SCAN+rVV10 is typically 25 to 35% too narrow, by our tests."], "values": {"formation_energy_eV_per_atom": -0.853, "energy_above_hull_meV_per_atom": 21, "cohesive_energy_eV_per_atom": 2.65, "band_gap_eV": 2.08, "gap_is_direct": false, "least_direct_gap_eV": 2.11, "density_g_per_cm3": 4.92, "volume_Å3_per_atom": 31.92, "magnetic_order": "none", "dimensions_of_bonding": 3, "is_polar": false, "nearest_neighbours_Å": {"Cd–Br": 2.73, "In–Br": 3.17}, "neighbours": {"Cd": "6 Br (2 at 2.73 and 4 at 2.81 Å) [CdBr₆ octahedron, angles 85 to 95°]", "In": "7 Br (5 at 3.17 to 3.26 and 2 at 3.67 to 3.73 Å)", "Br1": "1 Cd at 2.73 Å and 4 In (2 at 3.21 and 2 at 3.26 Å)", "Br2": "2 Cd at 2.81 Å (95° apart) and 3 In (1 at 3.17, 1 at 3.67 and 1 at 3.73 Å)"}, "lowest_mixture_of_other_formulas": [{"formula": "CdInBr3", "space_group": "Pnma", "share_of_atoms": 0.714, "formation_energy_eV_per_atom": -0.927, "structure_is_from": "the Materials Project"}, {"formula": "InBr", "space_group": "Cmcm", "share_of_atoms": 0.286, "formation_energy_eV_per_atom": -0.741, "structure_is_from": "the Materials Project"}], "energy_above_that_mixture_meV_per_atom": 21}, "structure": {"cell": {"a": 8.886, "b": 12.197, "c": 4.123}, "sites": [["Cd", "2a", 0, 0, 0], ["In", "4h", 0.0846, 0.3249, 0.5], ["Br", "4g", 0.1409, 0.801, 0], ["Br", "4h", 0.1871, 0.0761, 0.5]], "relaxed_in": "r²SCAN+rVV10", "before_relaxation": {"source": "a calculated one from the Alexandria database", "space_group": "Pbam", "cell": {"a": 8.991, "b": 12.648, "c": 4.297}, "sites": [["Cd", "2a", 0, 0, 0], ["In", "4h", 0.0968, 0.3121, 0.5], ["Br", "4g", 0.1307, 0.8019, 0], ["Br", "4h", 0.1904, 0.0678, 0.5]]}}, "notes_on_the_results": {"notes": ["Through its 6 Br, Cd shares edges with 2 Cd and 8 In, and corners with 4 In. Through its 7 Br, In shares faces with 2 In, edges with 4 Cd and 3 In, and corners with 2 Cd and 6 In.", "The relaxed crystal is itself among the listed phases, one from Alexandria.", "No moments survive from a start with parallel spins.", "The band gap is indirect, from Γ to the zone-boundary point k = (0, 0, 0.5). The least direct gap lies at the zone-boundary point k = (0, 0, 0.5). Here k is in the reciprocal axes of the conventional cell."], "on_the_method": {"known_error": "On compounds with a large volume per atom in our tests, it missed measured formation enthalpies by 0.06 eV per atom and volumes by 1.7% on average. Its competing phases and elements may have used any of our builds. Put on one zero, their energies agreed within 0.13 meV per atom in nine of ten, but about one magnetic run in fifty ended in another state."}}, "run_times": {"relaxation_and_ground_state": ["The learned potential PET-MAD, first guess at the structure, which DFT may not use (14 atoms): 14 s on 4 vCPUs (Intel Xeon).", "r²SCAN+rVV10 single point (14 atoms, 30 k-points, spin-polarised): 39 s on 4 vCPUs (Intel Xeon).", "r²SCAN+rVV10 relaxation, 2 runs (14 atoms): 7 s (30 k-points, 7 steps) and 7 s (84 k-points, 2 steps) on 16 vCPUs (AMD EPYC).", "r²SCAN+rVV10 single point with band energies, 2 runs (14 atoms, 30 k-points): 5 s (bands at 22 k-points) and 8 s (bands at 55 k-points) on 16 vCPUs (AMD EPYC).", "Together these used 11 vCPU-minutes."]}}